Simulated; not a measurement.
{"formula": "AgAuZn6", "space_group": "P-6m2", "property": "optical response and colour of a metal", "method": {"name": "r²SCAN", "program": "dft", "known_error": "In our tests on 21 metals, its reflectance near 633 nm missed the measured one by 4 percentage points in the median, but by 19 to 28 in copper, TiN and AuAl₂, and in an earlier test by 38 in VN."}, "notes": ["The spectrum is that of independent particles, without local fields or spin–orbit coupling. The free electrons' damping isn't calculated, but taken as 0.1 eV. The transitions between bands are smeared by 0.1 eV, and their lifetimes, which would smooth peaks and dips, are left out.", "A reflectance is a flat surface's at normal incidence, and the colour is that of its mirror reflection in daylight. They and ε are means over polarisations. The film is free-standing and has that mean ε, and the sunlight is AM1.5G. The sphere is far smaller than the wavelength, and a value for a range is a mean over photon energy. The dip is the lowest clear local minimum from 390 to 750 nm, and its place is only rough.", "The lowest plasmon is taken as the first energy at which ε₁ rises through zero with an ε₂ under 2, or under 5 if that zero is sharp. The strongest peak of energy loss can lie far higher. Over 8 eV ε₁ often grazes zero, so the plasmon can be many eV wide, and another zero could have counted. Its energy hasn't been tested against measurement."], "structure": {"cell": {"a": 5.571, "c": 4.4}, "sites": [["Ag", "1a", 0, 0, 0], ["Au", "1d", "1/3", "2/3", 0.5], ["Zn", "3j", 0.5035, 0.4965, 0], ["Zn", "3k", 0.8326, 0.1674, 0.5]], "relaxed_in": "r²SCAN", "starting_structure": "a calculated one from the Alexandria database"}, "values": {"unscreened_plasma_energy_of_free_electrons_eV": 8.48, "least_unscreened_plasma_energy_over_polarisations_eV": 8.4, "polarisation_of_plasmon_and_onset": "none, as they are those of the mean ε", "lowest_plasmon_eV": 12.5, "interband_onset_eV": null, "reflectance_percent": {"450 nm": 73, "550 nm": 67, "633 nm": 62, "650 nm": 61}, "permittivity_at_633_nm": {"ε1": -4.9, "ε2": 28}, "dip_in_reflectance": {"wavelength_nm": 740, "reflectance_percent": 53}, "interband_ε2": {"0.5 eV": 50, "0.75 eV": 17, "1 eV": 12, "1.25 eV": 8.4, "1.5 eV": 7.1, "2 eV": 28, "3 eV": 15, "5 eV": 2.6}, "plasmonic_quality_−ε1/ε2_at_633_nm": 0.17, "colour_CIELAB": {"L*": 86, "a*": -3, "b*": -5, "C*": 6}, "sunlight_absorbed_by_an_opaque_piece_percent": 23, "daylight_through_a_10_nm_film_percent": 13, "width_of_hyperbolic_range_eV": 0.0, "absorption_of_a_small_sphere_in_water_um2_per_um3": {"400 to 700 nm": 9.6, "700 to 1350 nm": 4.3}, "mean_interband_ε2_from_800_to_2500_nm": 15}, "ground_state": {"method": "r²SCAN", "program": "dft", "energy_above_hull_meV_per_atom": 15, "magnetic_order": "none"}, "notes_on_the_results": {"notes": ["The free electrons' plasma energy is 8.48 eV (8.4 across c and 8.6 along c). With the transitions between bands, the lowest plasmon lies at 12.50 eV, where the mean ε₁ rises through zero and ε₂, with the free electrons' part, is 1.2.", "Up to 8 eV, the mean ε₂ of the transitions between bands has a local peak of 30 at 2.2 eV. It is already over 1 at 0.3 eV, the lowest energy that is looked at, so no onset is given. A clear window, in which it stays under 1 just above the plasmon, is looked for only where the plasmon lies under 5 eV.", "At 633 nm, depending on the polarisation, it reflects 61% across c and 64% along c, a contrast of 3 points.", "Between 0.5 and 5 eV, a small sphere of it in water absorbs with its most prominent peak at 1.60 eV, where its cross-section for each volume is 15 μm² per μm³ and ε is −6.1 + 8.7i for the polarisation that absorbs most. By 5 eV that cross-section has risen further, to 188. The sphere's plasmon needs ε₁ near −3.5 and a small ε₂.", "From 1.69 eV to 1.84 eV, ε₁ is negative for one polarisation and positive for another. But to count as hyperbolic it has to be larger in size than ε₂ in both, and no such range is 0.05 eV wide. Within that stretch it comes nearest at 1.76 eV, where ε is 1.6 + 21i across c and −6.5 + 22i along c."]}, "run_times": {"this_property": ["r²SCAN single point with independent-particle optics (8 atoms, 640 k-points, 93 bands, k·p interpolation between the k-points): 80 s on 4 vCPUs (AMD EPYC)."]}}